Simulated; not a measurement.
{"material": "amorphous SiO₂/largely crystalline HfO₂ with an oxide layer of 50% Ba and 50% Po", "family": "dipole layers between amorphous silica and largely crystalline hafnia", "design": {"dopant": "Ba", "codopant": "Po", "share": 50}, "added_cations_1e14_per_cm2": {"Ba": 3.63, "Po": 3.63}, "method": "Learned potentials made this structure. NEP89 quenched the two films, and PET-MAD relaxed them, and then, with every mass set to 25 u, melted the middle of the stack at 5000 K, held it at 3200 K for 4.5 ps, cooled it to 1400 K in 9 ps and then to 100 K, and relaxed it. r²SCAN at 500 eV (PAW, Γ point, dipole correction) then relaxed it for up to 12 steps, towards 0.12 eV/Å. Atoms tagged 0 stayed where the potentials put them, and those tagged 2 moved as one body. The undoped stacks' and crystalline oxides' values were calculated beforehand in the DFT code, with the same PAW files. A threshold shift is the vacuum step of a blank, which is the same stack with a layer of HfO₂, less this stack's.", "check_against_measurements": "This method missed its check: for six elements, differences between mean shifts were 0.32 V off, where 0.25 was allowed and predicting no change gives 0.44. That supports a large change's direction, and not its size. The other quantities are unchecked. No measured shift was compared for Ba. No measured shift was compared for Po.", "limits": "There is no silicon channel, gate metal or fixed charge, and the layer was put at the interface by hand. The potentials have no explicit long-range electrostatics. PET-MAD's energies favour large dipoles more than r²SCAN's do, so it probably exaggerates differences between layers. The slab's free faces can set its gap. The melt's height is fixed by an assumed volume for each oxide, which the added thickness mostly repeats.", "note": "This is one small glass. Its step scatters from glass to glass by 0.6 to 1.2 V, depending on the layer, so only the mean of many is a prediction. A state's shares are as the DFT code divides it among the atoms, and another division would give other shares.", "zero_of_the_shifts": "The blank only adds HfO₂ to HfO₂, which should shift nothing, yet its vacuum step lies 0.26 ± 0.05 V from that of the stack with no layer, for an unknown cause. So the zero of these shifts is unsure by about that much, and those from the blank were mostly more negative than the measured ones.", "threshold_shift_of_all_cells_V": {"mean": -1.152, "standard_error": 0.073, "cells": 127, "mean_from_the_stack_with_no_layer": -0.888}, "r2SCAN": {"vacuum_step_hafnia_less_silica_eV": -0.579, "slab_gap_eV": 2.905, "highest_filled_state_shares": {"O": 0.94, "Si": 0.05, "Hf": 0.0, "Po": 0.0, "Ba": 0.01}, "lowest_empty_state_shares": {"O": 0.46, "Si": 0.01, "Hf": 0.04, "Po": 0.48, "Ba": 0.01}, "threshold_shift_V": -0.971, "largest_force_left_eV_per_angstrom": 0.113, "dopants": {"Ba": {"effective_coordination_number": 5.42, "oxygen_bond_angstrom": 2.69, "share_of_its_oxygens_on_Si": 0.79, "share_of_its_oxygens_on_Hf": 0.16}, "Po": {"effective_coordination_number": 3.44, "oxygen_bond_angstrom": 2.072, "share_of_its_oxygens_on_Si": 0.17, "share_of_its_oxygens_on_Hf": 0.58}}, "Si_O_Si_bridges": 42, "oxygens_on_one_Si": 12, "O_O_bonds": 0}, "structure_from_the_learned_potentials": {"cell_angstrom": [10.5, 10.5, 30.0], "elements": "O O Si O O O O O O O Si O O O Si Si O O Si Si O O Si Si O O Si O Si Si O Si Si Si Si Si O Si Si O Si O Si O O O O O Si O O O O O O Si O O O O O O O Si O O Si O O O O O Hf O O Hf O O O O O Hf Hf Hf O Hf O O O O Hf O O O Hf O O Hf Hf O O O O O O O Hf O O O Hf Hf Hf O O O O O O O O Hf O O O Hf Hf Hf O Hf O Hf O O Hf O O O O Hf Hf Hf O O Po O O O O O Po Ba Ba Po Ba O Po O O O O O Ba O", "tags": "01011101001011010000100101111100011100000000010100001111011111011111100021121221221111222221221111221121121221112112212122112112122221121122122111111111111111111111", "positions_angstrom": [[8.918, 8.432, 8.608], [3.345, 0.402, 12.469], [9.775, 1.052, 7.374], [7.589, 9.915, 10.282], [1.629, 1.333, 14.249], [5.539, 0.632, 11.273], [4.837, 8.443, 8.206], [1.883, 1.214, 16.894], [6.283, 1.078, 8.822], [0.777, 1.049, 6.787], [7.543, 7.304, 12.506], [5.702, 6.305, 5.777], [3.592, 2.801, 15.431], [4.789, 6.781, 10.192], [7.134, 6.383, 6.65], [1.778, 0.343, 12.946], [3.78, 4.45, 5.522], [2.109, 9.531, 5.662], [1.842, 8.138, 6.503], [5.511, 2.351, 8.176], [7.374, 8.551, 13.462], [2.535, 3.349, 7.476], [4.111, 5.93, 6.173], [7.729, 3.661, 10.516], [6.579, 3.515, 7.953], [7.976, 1.838, 14.198], [0.518, 1.474, 10.197], [0.384, 5.07, 12.24], [2.04, 2.205, 15.607], [8.586, 8.654, 10.189], [4.159, 5.885, 7.797], [8.142, 3.76, 7.675], [2.794, 3.078, 9.045], [8.114, 3.102, 15.109], [1.338, 3.877, 11.454], [9.334, 4.929, 12.91], [8.94, 2.442, 7.075], [2.239, 0.499, 6.36], [9.228, 8.556, 7.017], [8.087, 7.658, 6.248], [5.133, 6.892, 8.64], [8.111, 5.044, 6.65], [3.501, 2.99, 6.212], [4.367, 2.756, 9.245], [4.866, 2.257, 6.702], [0.864, 0.597, 11.566], [2.849, 6.98, 5.854], [6.23, 4.108, 10.621], [3.508, 9.333, 8.535], [3.264, 0.193, 7.641], [6.653, 6.576, 8.192], [2.259, 8.384, 8.072], [9.865, 8.854, 11.082], [0.149, 2.896, 10.885], [9.186, 4.228, 14.384], [4.319, 10.096, 11.473], [0.204, 7.961, 6.56], [2.185, 4.259, 10.04], [7.807, 2.006, 10.729], [6.087, 6.462, 12.595], [7.706, 7.452, 10.883], [2.39, 3.441, 12.539], [8.663, 4.085, 9.186], [6.854, 0.801, 10.3], [3.457, 9.705, 10.108], [1.346, 9.39, 13.47], [4.75, 7.012, 11.795], [1.946, 1.736, 9.458], [8.457, 4.164, 11.862], [9.102, 10.183, 6.765], [2.8, 1.732, 5.429], [9.939, 0.973, 8.994], [10.388, 8.134, 24.144], [5.106, 0.101, 20.924], [8.758, 10.371, 16.955], [6.887, 2.886, 24.146], [1.628, 2.871, 20.556], [1.64, 4.179, 24.518], [3.387, 1.411, 22.757], [7.23, 7.844, 19.201], [10.386, 9.385, 22.561], [3.387, 2.885, 24.144], [5.052, 1.438, 19.193], [1.553, 6.571, 18.972], [3.215, 7.887, 15.198], [10.339, 4.491, 17.129], [8.638, 1.74, 24.571], [3.387, 6.662, 22.759], [6.888, 6.661, 22.758], [8.636, 9.429, 24.518], [8.638, 5.548, 23.046], [8.657, 10.053, 20.929], [10.388, 6.663, 22.755], [1.636, 1.738, 24.569], [1.701, 1.561, 19.015], [6.479, 4.869, 18.693], [1.639, 0.157, 20.88], [10.279, 3.909, 20.4], [3.388, 8.135, 24.146], [5.137, 1.739, 24.57], [1.034, 3.452, 15.765], [0.054, 8.324, 15.98], [10.387, 1.412, 22.758], [8.834, 6.454, 13.07], [4.925, 8.181, 20.222], [5.138, 6.989, 24.57], [5.471, 6.578, 19.084], [6.886, 9.384, 22.562], [10.386, 4.136, 22.564], [1.685, 5.366, 20.855], [6.801, 9.423, 20.377], [0.016, 9.422, 20.39], [6.889, 8.134, 24.145], [10.162, 8.013, 18.898], [3.401, 0.248, 18.99], [5.133, 4.179, 24.519], [8.634, 4.181, 24.521], [1.684, 8.101, 20.475], [6.888, 1.412, 22.759], [5.211, 5.412, 20.922], [8.64, 6.988, 24.571], [5.137, 0.298, 23.046], [1.373, 5.793, 17.086], [3.491, 5.77, 19.02], [3.387, 4.135, 22.561], [3.401, 4.175, 20.389], [6.995, 4.054, 20.446], [1.636, 0.299, 23.043], [5.848, 2.083, 17.432], [5.137, 5.549, 23.046], [5.136, 9.429, 24.519], [8.636, 0.3, 23.046], [6.887, 4.134, 22.563], [5.272, 2.865, 20.537], [3.303, 9.318, 20.438], [1.635, 9.429, 24.517], [8.497, 2.767, 19.946], [8.626, 5.163, 21.0], [3.387, 9.383, 22.561], [10.387, 2.885, 24.146], [8.758, 1.378, 18.155], [1.636, 5.549, 23.046], [1.636, 6.988, 24.571], [3.436, 2.861, 18.75], [8.838, 7.969, 17.341], [2.322, 8.359, 18.008], [0.1, 2.848, 18.446], [3.449, 6.356, 12.401], [5.385, 7.149, 17.149], [9.001, 5.992, 16.807], [5.063, 3.79, 16.673], [2.015, 5.517, 14.491], [1.423, 7.748, 11.256], [1.883, 9.181, 16.221], [4.998, 3.475, 12.676], [6.603, 3.807, 15.27], [5.179, 7.305, 15.165], [4.572, 5.428, 14.976], [4.724, 8.65, 12.054], [10.418, 0.41, 19.023], [10.413, 5.3, 19.029], [6.939, 0.473, 19.076], [9.137, 10.177, 14.032], [8.738, 2.911, 16.638]]}, "structure_after_r2SCAN": {"cell_angstrom": [10.5, 10.5, 30.0], "elements": "O O Si O O O O O O O Si O O O Si Si O O Si Si O O Si Si O O Si O Si Si O Si Si Si Si Si O Si Si O Si O Si O O O O O Si O O O O O O Si O O O O O O O Si O O Si O O O O O Hf O O Hf O O O O O Hf Hf Hf O Hf O O O O Hf O O O Hf O O Hf Hf O O O O O O O Hf O O O Hf Hf Hf O O O O O O O O Hf O O O Hf Hf Hf O Hf O Hf O O Hf O O O O Hf Hf Hf O O Po O O O O O Po Ba Ba Po Ba O Po O O O O O Ba O", "tags": "01011101001011010000100101111100011100000000010100001111011111011111100021121221221111222221221111221121121221112112212122112112122221121122122111111111111111111111", "positions_angstrom": [[8.918, 8.432, 8.608], [3.428, 0.334, 12.422], [9.775, 1.052, 7.374], [7.631, 9.903, 10.281], [1.632, 1.147, 14.055], [5.594, 0.632, 11.253], [4.837, 8.443, 8.206], [2.123, 1.025, 16.606], [6.283, 1.078, 8.822], [0.777, 1.049, 6.787], [7.584, 7.206, 12.477], [5.702, 6.305, 5.777], [3.822, 2.492, 15.124], [4.772, 6.727, 10.169], [7.134, 6.383, 6.65], [1.847, 0.146, 12.789], [3.78, 4.45, 5.522], [2.109, 9.531, 5.662], [1.842, 8.138, 6.503], [5.511, 2.351, 8.176], [7.391, 8.379, 13.523], [2.535, 3.349, 7.476], [4.111, 5.93, 6.173], [7.73, 3.643, 10.496], [6.579, 3.515, 7.953], [8.184, 1.687, 13.94], [0.545, 1.429, 10.17], [0.422, 5.055, 12.129], [2.245, 2.018, 15.321], [8.604, 8.624, 10.193], [4.159, 5.885, 7.797], [8.142, 3.76, 7.675], [2.794, 3.078, 9.045], [8.285, 2.92, 14.892], [1.368, 3.834, 11.428], [9.408, 4.865, 12.836], [8.94, 2.442, 7.075], [2.239, 0.499, 6.36], [9.228, 8.556, 7.017], [8.087, 7.658, 6.248], [5.133, 6.892, 8.64], [8.111, 5.044, 6.65], [3.501, 2.99, 6.212], [4.367, 2.756, 9.245], [4.866, 2.257, 6.702], [0.928, 0.46, 11.436], [2.849, 6.98, 5.854], [6.232, 4.075, 10.583], [3.508, 9.333, 8.535], [3.264, 0.193, 7.641], [6.653, 6.576, 8.192], [2.259, 8.384, 8.072], [9.877, 8.767, 11.103], [0.186, 2.821, 10.919], [9.373, 4.089, 14.265], [4.411, 10.051, 11.434], [0.204, 7.961, 6.56], [2.163, 4.261, 10.007], [7.854, 1.996, 10.686], [6.13, 6.356, 12.514], [7.707, 7.424, 10.86], [2.442, 3.435, 12.498], [8.663, 4.085, 9.186], [6.901, 0.793, 10.277], [3.492, 9.672, 10.106], [1.486, 9.162, 13.229], [4.814, 6.999, 11.751], [1.958, 1.732, 9.426], [8.462, 4.146, 11.829], [9.102, 10.183, 6.765], [2.8, 1.732, 5.429], [9.939, 0.973, 8.994], [10.683, 7.828, 23.769], [5.385, -0.211, 20.537], [9.018, 10.138, 16.559], [7.183, 2.58, 23.772], [1.915, 2.596, 20.204], [1.936, 3.873, 24.144], [3.683, 1.105, 22.382], [7.564, 7.514, 18.899], [10.681, 9.079, 22.186], [3.683, 2.579, 23.77], [5.344, 1.118, 18.836], [1.791, 6.273, 18.762], [3.372, 7.798, 15.16], [10.551, 4.215, 16.884], [8.933, 1.434, 24.196], [3.683, 6.356, 22.384], [7.184, 6.355, 22.384], [8.932, 9.123, 24.144], [8.933, 5.242, 22.671], [8.949, 9.78, 20.54], [10.684, 6.357, 22.38], [1.932, 1.432, 24.194], [1.983, 1.274, 18.692], [6.685, 4.528, 18.29], [1.943, -0.135, 20.488], [10.504, 3.544, 20.085], [3.683, 7.829, 23.771], [5.433, 1.433, 24.195], [1.293, 3.292, 15.533], [0.352, 7.993, 15.818], [10.682, 1.106, 22.383], [8.881, 6.374, 13.036], [5.219, 7.892, 19.854], [5.434, 6.683, 24.196], [5.746, 6.287, 18.742], [7.182, 9.078, 22.187], [10.682, 3.83, 22.189], [2.018, 5.075, 20.514], [7.086, 9.123, 20.03], [0.309, 9.114, 20.052], [7.184, 7.828, 23.771], [10.431, 7.665, 18.631], [3.69, -0.035, 18.586], [5.429, 3.873, 24.144], [8.93, 3.875, 24.146], [1.934, 7.782, 20.288], [7.183, 1.106, 22.384], [5.52, 5.113, 20.55], [8.935, 6.682, 24.196], [5.433, -0.008, 22.671], [1.556, 5.585, 16.868], [3.785, 5.483, 18.658], [3.683, 3.829, 22.186], [3.698, 3.881, 20.031], [7.255, 3.752, 20.08], [1.932, -0.007, 22.668], [6.08, 1.79, 17.07], [5.433, 5.243, 22.672], [5.432, 9.123, 24.144], [8.932, -0.006, 22.671], [7.183, 3.828, 22.188], [5.56, 2.551, 20.179], [3.555, 8.987, 20.016], [1.931, 9.123, 24.142], [8.738, 2.432, 19.635], [8.886, 4.848, 20.626], [3.683, 9.077, 22.187], [10.683, 2.579, 23.772], [9.048, 1.062, 17.824], [1.932, 5.243, 22.672], [1.932, 6.682, 24.196], [3.733, 2.589, 18.396], [9.077, 7.638, 17.098], [2.636, 8.125, 17.937], [0.325, 2.52, 18.146], [3.485, 6.466, 12.397], [5.78, 6.981, 16.848], [9.172, 5.696, 16.588], [5.249, 3.51, 16.437], [2.058, 5.54, 14.356], [1.448, 7.582, 11.033], [2.062, 8.986, 16.189], [5.048, 3.315, 12.638], [6.787, 3.639, 15.045], [5.287, 7.116, 14.939], [4.632, 5.253, 14.854], [4.938, 8.632, 11.967], [10.749, 0.041, 18.605], [10.662, 4.972, 18.778], [7.22, 0.144, 18.697], [9.299, 9.997, 13.853], [8.939, 2.669, 16.397]]}, "run_times": ["melt and quench of 2 cells with the learned potential PET-MAD, 64 runs (164 atoms): 2,503 to 6,316 s each on 4 vCPUs (AMD EPYC, Intel Xeon).", "r²SCAN relaxation, 127 runs (164 atoms): 469 to 2,619 s each on 16 vCPUs (AMD EPYC, Intel Xeon).", "HSE06 single point, 4 runs (164 atoms): 750 to 1,124 s each on 16 vCPUs (AMD EPYC, Intel Xeon)."]}